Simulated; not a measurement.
{"formula": "SnO", "space_group": "Pmn2_1", "property": "dielectric response", "method": {"name": "r²SCAN perturbation theory for the field, and r²SCAN+rVV10 finite displacements for the vibrations, at 0 K", "program": "dft", "known_error": "In our tests against measurements, in r²SCAN, electronic permittivities of main-group and closed-shell compounds were typically 4% too high (65 crystals), and static ones under 20 were 4% off (85, mostly measured at room temperature)."}, "notes": ["The indices and the reflectance, at normal incidence, hold well below the gap and above the vibrations, and the polarisability is by Clausius and Mossotti's relation. A single permittivity is a mean over directions, and the single index and the reflectance follow from the mean electronic permittivity. The principal indices are listed lowest first, and the birefringence is their spread.", "Tensors have x along a and y in the plane of a and b, and a Born tensor is that of the atom at its site's listed position, with a row for each direction of the field.", "The listed frequencies are harmonic, at Γ and transverse, with each degenerate set given once. Stability away from Γ wasn't calculated.", "The static permittivity is for a cell that keeps its shape, so it leaves out any part from a piezoelectric strain.", "The values leave out spin–orbit coupling.", "The remaining notes are on the crystal's structure and ground state.", "A real form can lie above another if it is made at high pressure or temperature. DFT can also misrank two forms, as r²SCAN puts rutile above anatase, and hcp Co above bcc.", "The gap in r²SCAN+rVV10 is typically 20 to 30% too narrow, by our tests."], "caution": "The crystal's structure or ground state is in some doubt; see the notes after the results.", "structure": {"cell": {"a": 3.303, "b": 5.757, "c": 4}, "sites": [["Sn", "2a", 0, 0.2295, 0], ["O", "2a", 0, 0.8935, 0.2154]], "relaxed_in": "r²SCAN+rVV10", "starting_structure": "a calculated one from the Materials Project"}, "values": {"static_permittivity": 11.6, "electronic_permittivity": 6.33, "ionic_permittivity": 5.25, "refractive_index": 2.52, "principal_refractive_indices": [2.372, 2.435, 2.728], "birefringence": 0.356, "reflectance_below_the_gap": 0.186, "electronic_polarisability_Å3_per_formula_unit": 5.81, "static_permittivity_tensor": [[13.9, 0, 0], [0, 9.47, 0], [0, 0, 11.4]], "electronic_permittivity_tensor": [[7.44, 0, 0], [0, 5.93, 0], [0, 0, 5.63]], "born_charges_e": [{"site": "Sn", "mean": 2.69, "tensor": [[2.95, 0, 0], [0, 2.8, 0.05], [0, -0.49, 2.31]]}, {"site": "O", "mean": -2.69, "tensor": [[-2.95, 0, 0], [0, -2.8, 0.88], [0, 1.45, -2.31]]}], "infrared_active_frequencies_cm-1": [139, 164, 242, 338, 353, 496, 527], "permittivity_that_each_adds": [0.0, 0.99, 0.19, 0.41, 2.14, 0.75, 0.77], "other_optical_frequencies_cm-1": [103, 430], "highest_polar_longitudinal_frequency_cm-1": 629}, "measured": ["Measured on SnO (P4/nmm): refractive index 2.78 (at 589 nm).", "Measured on SnO (tP4, P4/nmm): static permittivity 9.72."], "ground_state": {"method": "r²SCAN+rVV10", "program": "dft", "energy_above_hull_meV_per_atom": 130, "magnetic_order": "none"}, "notes_on_the_results": {"notes": ["Light that passes straight through the layers has indices of 2.372 and 2.728, which differ by 0.356.", "Of the 5.25 that the ions add to the mean permittivity, 2.14 comes from the vibration at 353 cm⁻¹ (kinetic energy 88% O and 12% Sn), 0.99 from that at 164 cm⁻¹ (57% Sn and 43% O) and 0.77 from that at 527 cm⁻¹ (93% O). The polar vibrations' mean frequency, weighted by what each adds and taken over inverse squares, is 280 cm⁻¹.", "The lowest optical vibration's kinetic energy is 97% Sn, and the highest one's 93% O.", "The remaining notes are on the crystal's structure and ground state.", "Another structure of this formula, a measured one (COD 1100021) in space group P4/nmm, lies 91 meV per atom below the crystal."]}, "run_times": {"this_property": ["r²SCAN+rVV10 finite-difference Γ-point phonons with their ground state (4 atoms, 180 k-points): 29 s on 16 vCPUs (AMD EPYC).", "r²SCAN DFPT permittivity and Born charges with their ground state (4 atoms, 180 k-points, 720-point k-mesh for the field's response in a reduced basis): 60 s on 4 vCPUs (AMD EPYC).", "Together these used 12 vCPU-minutes."]}}